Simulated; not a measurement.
{"formula": "ZrMn6Fe6", "space_group": "Cm", "property": "electric field gradients and quadrupole couplings", "method": {"name": "r²SCAN", "program": "dft", "known_error": "In our tests on 74 crystals, none a known magnet or with a U, 83 quadrupole couplings lay typically 10% from the measured ones, but small ones can be far off, and in four salts with nearly degenerate d orbitals Fe's Mössbauer splittings were mostly 1.6 to 3 times too large."}, "notes": ["The gradients are for atoms at rest. Vzz is the tensor's principal value of largest size. A coupling is the size of eQVzz/h, for the isotope's tabulated quadrupole moment Q (Stone, IAEA, INDC(NDS)-0833, 2021). A site's number counts its element's sites in the structure's order.", "The gradients are those of the magnetic state, whose order, uneven filling of the orbitals or slight distortion can give a site a gradient or an asymmetry that the structure's symmetry forbids. Where it makes a site's atoms differ, the largest is given. An NQR line leaves out the hyperfine field of that order, which would split it.", "The remaining notes are on the crystal's structure and ground state.", "r²SCAN puts the magnetic metals Cr, Fe and Co too low in energy beside many of their compounds, so one that has been made can seem unstable, most of all where that element is among its competing phases.", "r²SCAN can give a metal moments that are too large, or that the real one lacks, and can choose the wrong order.", "r²SCAN's large moments on Mn made several metals' volumes over 5% too large in our tests."], "caution": "Some of these results are doubtful; see the notes after them.", "structure": {"cell": {"a": 12.17, "b": 4.795, "c": 8.518, "beta": 134.39}, "sites": [["Zr", "2a", 0, 0, 0], ["Mn", "2a", 0.0159, 0, 0.3801], ["Mn", "2a", 0.0172, 0, 0.6688], ["Mn", "2a", 0.366, 0, 0.3833], ["Mn", "2a", 0.5151, 0, 0.2359], ["Mn", "2a", 0.5159, 0, 0.8232], ["Mn", "2a", 0.6505, 0, 0.6677], ["Fe", "2a", 0.2978, 0, 0.8148], ["Fe", "2a", 0.7273, 0, 0.2433], ["Fe", "4b", 0.2617, 0.2503, 0.0249], ["Fe", "4b", 0.2654, 0.2553, 0.5313]], "relaxed_in": "r²SCAN", "starting_structure": "a calculated one from the Alexandria database"}, "values": {"sites": {"Zr": {"Vzz_1e21_V_per_m2": -5.12, "asymmetry": 0.16, "isotope": "91Zr", "quadrupole_coupling_size_MHz": 21.8, "highest_NQR_line_MHz": 6.5}, "Mn1": {"Vzz_1e21_V_per_m2": -3.63, "asymmetry": 0.47, "Vzz_axis": "at 83° to its shortest bond (to Mn)", "isotope": "55Mn", "quadrupole_coupling_size_MHz": 29.0, "highest_NQR_line_MHz": 8.36}, "Mn2": {"Vzz_1e21_V_per_m2": -4.26, "asymmetry": 0.98, "isotope": "55Mn", "quadrupole_coupling_size_MHz": 34.0, "highest_NQR_line_MHz": 9.02}, "Mn3": {"Vzz_1e21_V_per_m2": -4.15, "asymmetry": 0.6, "Vzz_axis": "at 85° to its shortest bond (to Mn)", "isotope": "55Mn", "quadrupole_coupling_size_MHz": 33.1, "highest_NQR_line_MHz": 9.36}, "Mn4": {"Vzz_1e21_V_per_m2": -7.4, "asymmetry": 0.08, "Vzz_axis": "at 29° to its shortest bond (to Fe)", "isotope": "55Mn", "quadrupole_coupling_size_MHz": 59.1, "highest_NQR_line_MHz": 17.7}, "Mn5": {"Vzz_1e21_V_per_m2": -4.9, "asymmetry": 0.47, "Vzz_axis": "at 29° to its shortest bond (to Fe)", "isotope": "55Mn", "quadrupole_coupling_size_MHz": 39.1, "highest_NQR_line_MHz": 11.3}, "Mn6": {"Vzz_1e21_V_per_m2": 4.47, "asymmetry": 0.79, "Vzz_axis": "towards a neighbouring Mn", "isotope": "55Mn", "quadrupole_coupling_size_MHz": 35.7, "highest_NQR_line_MHz": 9.77}, "Fe1": {"Vzz_1e21_V_per_m2": -5.5, "asymmetry": 0.94}, "Fe2": {"Vzz_1e21_V_per_m2": -10.2, "asymmetry": 0.29}, "Fe3": {"Vzz_1e21_V_per_m2": -5.5, "asymmetry": 0.4}, "Fe4": {"Vzz_1e21_V_per_m2": -5.41, "asymmetry": 0.23}}}, "ground_state": {"method": "r²SCAN", "program": "dft", "energy_above_hull_meV_per_atom": 71, "magnetic_order": "ferrimagnetic"}, "notes_on_the_results": {"notes": ["By Löwdin's projections, Mn4's d orbitals hold 5.77 electrons, and dxy + dx²−y² − (dxz + dyz)/2 − dz² is −0.15, with z along the axis of Vzz; Mn5's d orbitals hold 5.78 electrons, and dxy + dx²−y² − (dxz + dyz)/2 − dz² is −0.06, with z along the axis of Vzz; Mn6's d orbitals hold 5.72 electrons, and dxy + dx²−y² − (dxz + dyz)/2 − dz² is +0.04, with z along the axis of Vzz. These counts move charge from anions to cations, so they compare only between sites with like neighbours, and to about 0.03 electron. A positive imbalance makes Vzz more positive, but uneven p orbitals, which aren't counted, often outweigh it.", "At Zr, Fe1, Fe2, Fe3 and Fe4, a coarser mesh of k-points may change the gradient by up to a quarter, or by 0.04 × 10²¹ V/m² where it is small.", "Where the asymmetry is near 1, Vzz's sign and axis say little.", "The remaining notes are on the crystal's structure and ground state.", "The crystal's relaxation began in space group Immm with 13 atoms in the primitive cell, and didn't keep that symmetry."]}, "run_times": {"this_property": ["r²SCAN single point with electric field gradients, 2 runs (13 atoms, spin-polarised): 1.9 min (540 k-points) and 3.1 min (1,176 k-points) on 16 vCPUs (AMD EPYC).", "r²SCAN single point (13 atoms, 540 k-points, spin-polarised): 1.9 min on 16 vCPUs (AMD EPYC).", "Together these used 1.9 vCPU-hours."]}}